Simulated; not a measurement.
{"formula": "BaGa4Se7", "space_group": "Pc", "property": "electronic permittivity and Born charges", "method": {"name": "HSE06 perturbation theory, with the ions held, on the structure from r²SCAN+rVV10", "program": "dft", "known_error": "In our tests of HSE06 on 19 crystals without moments, the electronic permittivity was typically 2% from the measured one, and at worst 35% too low."}, "notes": ["Those differ slightly, which adds to the error of any difference between the runs, and can by itself fail a check.", "The structure's stability wasn't tested in HSE06.", "The remaining notes are on the crystal's structure and ground state.", "The gap in r²SCAN+rVV10 is typically 20 to 30% too narrow, by our tests."], "caution": "Some of these results are doubtful; see the notes after them.", "structure": {"cell": {"a": 7.648, "b": 6.523, "c": 14.711, "beta": 121.09}, "sites": [["Ba", "2a", 0, 0.1457, 0], ["Ga", "2a", 0.0737, 0.3431, 0.3194], ["Ga", "2a", 0.3287, 0.1359, 0.8219], ["Ga", "2a", 0.558, 0.3351, 0.3059], ["Ga", "2a", 0.5669, 0.4896, 0.0471], ["Se", "2a", 0.2387, 0.3928, 0.5048], ["Se", "2a", 0.2366, 0.481, 0.7373], ["Se", "2a", 0.4673, 0.0097, 0.2231], ["Se", "2a", 0.5622, 0.1339, 0.0082], ["Se", "2a", 0.7492, 0.4696, 0.7429], ["Se", "2a", 0.7826, 0.3514, 0.4929], ["Se", "2a", 0.9968, 0.0041, 0.7672]], "relaxed_in": "r²SCAN+rVV10", "starting_structure": "a measured one from the Crystallography Open Database"}, "values": {"electronic_permittivity": null, "refractive_index": null, "principal_refractive_indices": null, "birefringence": null, "reflectance_below_the_gap": null, "electronic_polarisability_Å3_per_formula_unit": null, "electronic_permittivity_tensor": null, "born_charges_e": null}, "ground_state": {"method": "r²SCAN+rVV10", "program": "dft", "energy_above_hull_meV_per_atom": 2, "magnetic_order": "none"}, "notes_on_the_results": {"notes": ["The numbers that follow are only as calculated, and are too unsure to count as results. The response to a field didn't converge with the k-points of our usual mesh, and a run on a finer one gave no result.", "Electronic permittivity ε∞, with the ions held: 5.81 along b, and from 5.88 to 6.11 in the plane of a and c, with a mean of 5.93. Well below the gap and above the vibrations, the mean gives a refractive index of 2.435, and the birefringence is 0.062.", "Born charges in e, as means over directions, with their range over an element's sites: Ba +3.02, Ga +2.43 to +2.63, Se −2.07 to −1.66."]}, "run_times": {"this_property": ["HSE06 single point (24 atoms, 8 k-points): 43 s on 16 vCPUs (AMD EPYC).", "HSE06 DFPT permittivity and Born charges with their ground state (24 atoms, 8 k-points): 28 min on 32 vCPUs (Intel Xeon).", "r²SCAN DFPT permittivity and Born charges with their ground state (24 atoms, 8 k-points): 5.8 min on 16 vCPUs (Intel Xeon).", "r²SCAN DFPT permittivity and Born charges with their ground state (24 atoms, 24 k-points, further k-points of its own for the field's response): 6.2 min on 16 vCPUs (Intel Xeon).", "HSE06 DFPT permittivity and Born charges with their ground state, unfinished (24 atoms, 32 k-points): 10 h on 32 vCPUs (Intel Xeon).", "Together these used 338 vCPU-hours."]}}